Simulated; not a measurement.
{"formula": "Y6Si2AsTe3", "space_group": "C2/m", "property": "plasma frequency and Fermi velocity", "method": {"name": "r²SCAN+rVV10", "program": "The DFT code and BoltzTraP2 26.3.1", "known_error": "In our tests on 28 metals, its plasma frequencies missed the measured ones by 13% in the median and were mostly too high, most of all in the magnets Fe and FeSn, at 1.7 and 2.6 times the measured."}, "notes": ["BoltzTraP2 interpolated the bands from 205 irreducible k-points. The sums over the Fermi surface are at 300 K, without spin–orbit coupling. The plasma frequency is Drude's, unscreened. All electrons are taken to have one mean free path λ, which isn't calculated. Correlations that make electrons heavier are left out."], "values": {"plasma_frequency_eV": 2.95, "rms_fermi_velocity_1e5_m_per_s": 6.69, "resistivity_times_mean_free_path_1e-16_ohm_m2": 38.9, "lowest_plasma_frequency_eV": 2.46, "highest_plasma_frequency_eV": 3.3, "resistivity_times_mean_free_path_along_best_axis_1e-16_ohm_m2": 32.4, "resistivity_times_mean_free_path_along_worst_axis_1e-16_ohm_m2": 52.8}, "structure": {"cell": {"a": 18.622, "b": 4.207, "c": 8.562, "beta": 104.62}, "sites": [["Y", "4i", 0.1617, 0, 0.1035], ["Y", "4i", 0.1737, 0, 0.5662], ["Y", "4i", 0.4909, 0, 0.7637], ["Si", "4i", 0.3336, 0, 0.6676], ["As", "2a", 0, 0, 0], ["Te", "2c", 0, 0, 0.5], ["Te", "4i", 0.335, 0, 0.1661]], "relaxed_in": "r²SCAN+rVV10", "starting_structure": "a calculated one from the Alexandria database"}, "ground_state": {"method": "r²SCAN+rVV10", "program": "dft", "energy_above_hull_meV_per_atom": 0, "magnetic_order": "none"}, "notes_on_the_results": {"notes": ["The plasma frequency is 3.30 eV along b, 3.03 at 21° from the normal to the ab plane and 2.46 along [10−1], with a root mean square of 2.95. On their own k-mesh, these sums have 0.20 states per eV and atom at the Fermi level.", "The resistivity times λ is 32.4 × 10⁻¹⁶ Ω m² along b, 36.5 at 21° from the normal to the ab plane and 52.8 along [10−1], with a harmonic mean of 38.9."]}, "run_times": {"this_property": ["r²SCAN+rVV10 single point with band energies, 3 runs (12 atoms, 160 k-points): from 14 s (bands at 80 k-points) to 23 s (bands at 320 k-points) on 16 vCPUs (AMD EPYC), summing to 56 s.", "BoltzTraP2, band interpolation and Boltzmann transport, 2 runs (12 atoms): 3 s (2 bands, 80 irreducible k-points) and 3 s (4 bands, 205 irreducible k-points) on 4 vCPUs (AMD EPYC).", "Together these used 15 vCPU-minutes."]}}